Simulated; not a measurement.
{"formula": "K3Y3HfSe8", "space_group": "R-3m", "property": "refractive index and optical absorption", "method": {"name": "r²SCAN+rVV10 by independent particles, moved to HSE06's gap, without excitons, local fields, phonons or spin–orbit coupling", "program": "dft", "known_error": "In our tests on 54 crystals with direct gaps over 1.2 eV, it missed the refractive index measured below the gap by 3% on average, while Abbe numbers were about a quarter too high, and absorption near the edge was often only half the measured."}, "notes": ["The onsets share the error of HSE06's gap. In our tests on 150 semiconductors to which it gave 1 to 4 eV, HSE06 missed the measured gap by 0.3 eV on average, and was up to about 1 eV too narrow in ionic ones.", "The remaining notes are on the crystal's structure and ground state.", "The gap in r²SCAN+rVV10 is typically 20 to 30% too narrow, by our tests.", "With spin–orbit coupling a gap in r²SCAN+rVV10 is usually too narrow, so it needn't be nearer the real one than the gap without."], "caution": "Some of these results are doubtful; see the notes after them.", "values": {"refractive_index_at_long_wavelengths": 2.33, "electronic_permittivity": 5.41, "refractive_index_at_589_nm": 2.51, "refractive_index_at_589_nm_by_polarisation": {"across c": 2.6, "along c": 2.33}, "birefringence_at_long_wavelengths": 0.175, "birefringence_at_589_nm": 0.261, "abbe_number": null, "onset_of_direct_absorption_at_1_per_μm_eV": 2.74, "onset_above_band_gap_eV": 0.4, "onset_of_direct_absorption_at_10_per_μm_eV": 3.35, "direct_absorption_at_589_nm_per_μm": 0, "efficiency_of_an_ideal_solar_cell_0.5_μm_thick_by_direct_absorption_percent": 8.2}, "structure": {"cell": {"a": 8.162, "c": 23.056}, "sites": [["K", "9d", 0.5, 0, 0.5], ["Y", "9e", 0.5, 0, 0], ["Hf", "3a", 0, 0, 0], ["Se", "6c", 0, 0, 0.264], ["Se", "18h", 0.1582, 0.8418, 0.0665]], "relaxed_in": "r²SCAN+rVV10", "starting_structure": "a calculated one from the Alexandria database"}, "ground_state": {"method": "r²SCAN+rVV10", "program": "dft", "energy_above_hull_meV_per_atom": 12, "magnetic_order": "none"}, "notes_on_the_results": {"notes": ["Every transition is moved up by 0.47 eV, which makes the least direct gap 2.35 eV, as in HSE06. That is also its band gap.", "The transition across r²SCAN+rVV10's least direct gap, at Γ, is weak: its Kane energy 2|p|²/m is 0.07 eV, as a mean over polarisations (0.10 across c and 0.00 along c). That is summed over the 2 transitions within about 0.03 eV of the lowest. The first transition at that point whose mean Kane energy is 1 eV or more lies 0.93 eV higher.", "Direct absorption that is under 1 per μm, but can still matter in a thick piece, begins at the least direct gap of 2.35 eV.", "Some polarisation reaches 1 per μm at 2.64 eV, and at 3.23 eV all of them do, a spread of 0.59 eV. By axis, it is first reached at 2.64 eV across c and 3.23 eV along c.", "Up to 9 eV, the mean ε₂, smoothed by 0.1 eV, has peaks of 8.5 at 3.7 eV, 4.4 at 4.9 eV, 7.6 at 6.3 eV and 7.3 at 7.2 eV.", "The mean index rises by 0.1952 from 656 to 486 nm, for an Abbe number of 7.8, which doesn't count, since the crystal absorbs at or near those wavelengths.", "Sunlight (AM1.5G) offers 8.2 mA/cm² above the band gap of 2.35 eV, of which a film 500 nm thick on a mirror, with no reflection at its front, absorbs 4.4. With only the radiative loss of a perfect absorber with that gap, a film's efficiency would be 8.2%.", "Spin–orbit coupling, which is left out, narrows the least direct gap by 0.17 eV, and may move the onsets by as much."]}, "run_times": {"this_property": ["HSE06 single point with band energies (15 atoms, 25 k-points, bands at 2 k-points): 47 s on 16 vCPUs (Intel Xeon).", "r²SCAN+rVV10 single point with independent-particle optics (15 atoms, 50 k-points, 205 bands, k·p interpolation between the k-points): 3.0 min on 4 vCPUs (Intel Xeon).", "r²SCAN+rVV10 single point with independent-particle optics (15 atoms, 50 k-points, 1 k-point for the optics, 49 empty bands): 91 s on 4 vCPUs (Intel Xeon).", "Together these used 31 vCPU-minutes."]}}